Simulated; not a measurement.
{"material": "Im-3m Fe(110) on C2/m TaAs₂(20-1)", "family": "joints between two conductors", "design": {"substrate": "TaAs2", "film": "Fe", "fit": 1}, "method": "One abrupt interface between two stoichiometric slabs in vacuum, at 0 K, with the film strained to the substrate. Indices are on the axes of each space group's standard setting. Each crystal was relaxed beforehand in r²SCAN+rVV10 in VASP. The learned potential PET-MAD ranked its faces and endings, and with D3 chose the arrangement, and but for magnetic metals and some other magnets set the film's thinning and inner displacements and each slab's far face, which DFT holds as they are. r²SCAN+rVV10 in our DFT code (PAW, 480 eV, dipole correction) relaxed up to 6 Å on each side of the interface, and the same atoms of each slab alone, for up to three pairs of endings. The values are those of the pair with the highest work of separation less the cost of its two cuts, which is the potential's less what the bare slabs gain in DFT.", "check_against_measurements": {"summary": "The works were compared with published values for 30 pairs. The 6 pairs of solid elements, whose values rest on estimated surface energies, were 0.27 J/m² off (root mean square), but the 24 of a metal on a carbide, nitride or boride, mostly measured as liquid drops and then raised by 28% (the median by which the solid metals' calculated surface energies exceed their liquids' measured surface tensions), were 1.3 J/m² too high on average, and their differences hardly beat predicting none (1.15 against 1.26 J/m²). The work functions of 41 faces, nearly all of elements, were 0.31 eV off, and 0.11 eV too low on average. Works between other compounds, and the distance, are unchecked. About a fifth of the library was added after this comparison: most of its magnets, ordered alloys and semimetals, every crystal of over 24 atoms, and those with Pr, Nd or a noble gas.", "properties": {"work of separation": {"bar": "missed, with an error in a change of 1.18 J/m², against a bar of 0.45 and 1.44 for predicting no change", "least_change_taken_as_resolved": "1.45 J/m²"}, "contact potential": {"bar": "missed, with an error in a change of 0.41 eV, against a bar of 0.30 and 0.82 for predicting no change", "least_change_taken_as_resolved": "0.45 eV"}}}, "warnings": ["Nothing tests how far the two crystals would react in time, or whether this interface could be grown. Other faces, endings or oxygen contents can give very different values."], "caution": "Some of these results are doubtful; see the notes after them.", "substrate": {"formula": "TaAs2", "space_group": "C2/m", "lattice_lengths_A": [9.348, 3.406, 7.78], "face": "(20-1)", "cells_in_the_ending": 1, "outer_planes_before_relaxing": "As₂, Ta at 0.8 Å, Ta at 1.9 Å, As₂ at 2.6 Å", "on_the_relaxed_bare_face": "each element's outermost atom lies at a depth of 0.0 Å for As and 0.9 Å for Ta", "bare_work_function_eV": 5.15}, "film": {"formula": "Fe", "space_group": "Im-3m", "lattice_lengths_A": [2.855, 2.855, 2.855], "face": "(110)", "cells_in_the_ending": 1, "outer_planes_before_relaxing": "Fe, Fe at 2.0 Å", "note": "The lattice lengths are the unstrained crystal's, and the bare levels the strained film's.", "bare_work_function_eV": 4.99}, "fit": "12 cells of Fe(110) on 3 of TaAs₂(20-1), with [001] along [132], in 69.5 Å² and 126 atoms; the film is strained by +3.3% and −2.7% in the plane and −0.3% along its normal", "values": {"work_of_separation_J_per_m2": 3.5, "shortest_distance_across_A": 2.31, "contact_potential_eV": -0.17}, "standard_errors": {}, "definitions": {"work_of_separation_J_per_m2": "The energy to part the interface into two relaxed slabs, with the film still strained.", "shortest_distance_across_A": "The shortest distance between an atom of the substrate and one of the film.", "contact_potential_eV": "The film's work function less the substrate's, on the bare faces that join."}, "search": ["the learned potential PET-MAD, with D3's dispersion, relaxed 32 placings, and has a work of separation of 4.43 J/m² for this one", "TaAs₂ ends, before relaxing and in one cell of its face, in As₂, Ta at 0.8 Å, Ta at 1.9 Å, As₂ at 2.6 Å", "the potential has no spin, and was given Cr in place of Fe", "in the search, ferromagnetic Fe kept its bulk's structure throughout"], "other_endings": [], "bonding": "shortest distance across 2.31 Å (Fe–As, the film's atom first); contacts within 1.17 times their covalent radii and 0.7 Å of both atoms' shortest: Fe–As 24.5 per nm² at 2.31–2.91 Å, Fe–Ta 5.8 per nm² at 2.95–2.99 Å", "structure": {"cell_A": [[-5.109, -6.801, 0.0], [5.109, -6.801, 0.0], [0.0, 0.0, 38.4]], "symbols": "As As Ta Ta As As As As Ta Ta As As As As Ta Ta As As As As Ta Ta As As As As Ta Ta As As As As Ta Ta As As As As Ta Ta As As As As Ta Ta As As As As Ta Ta As As Fe Fe Fe Fe Fe Fe Fe Fe Fe Fe Fe Fe Fe Fe Fe Fe Fe Fe Fe Fe Fe Fe Fe Fe Fe Fe Fe Fe Fe Fe Fe Fe Fe Fe Fe Fe Fe Fe Fe Fe Fe Fe Fe Fe Fe Fe Fe Fe Fe Fe Fe Fe Fe Fe Fe Fe Fe Fe Fe Fe Fe Fe Fe Fe Fe Fe Fe Fe Fe Fe Fe Fe", "substrate_atoms": 54, "positions_from_the_learned_potential_A": [[3.41, -7.47, 7.21], [-1.7, -4.42, 7.41], [-0.0, -2.54, 8.09], [-1.7, -6.53, 9.12], [-0.0, -4.59, 9.73], [3.41, -8.49, 9.99], [-1.7, -6.8, 11.85], [-0.0, -3.91, 12.07], [3.41, -8.76, 12.67], [-0.0, -5.96, 13.77], [-1.7, -4.01, 14.37], [0.0, -1.12, 14.57], [0.03, -6.18, 16.5], [-1.74, -3.36, 16.68], [-0.02, -1.42, 17.22], [-1.77, -5.41, 18.41], [-0.07, -3.43, 19.0], [3.4, -7.54, 19.15], [-3.41, -7.47, 7.21], [1.7, -4.42, 7.41], [-1.71, -9.34, 8.09], [1.7, -6.53, 9.12], [3.4, -4.59, 9.73], [-3.41, -8.49, 9.99], [1.7, -6.8, 11.85], [-1.7, -10.71, 12.07], [-3.41, -8.76, 12.67], [3.41, -5.96, 13.77], [1.7, -4.01, 14.37], [-1.7, -7.92, 14.57], [3.41, -6.22, 16.5], [1.73, -3.35, 16.73], [-1.67, -8.17, 17.21], [1.82, -5.34, 18.54], [-1.58, -9.98, 19.12], [-3.42, -7.48, 19.06], [0.0, -7.47, 7.21], [0.0, -11.23, 7.41], [1.7, -9.34, 8.09], [-0.0, -13.33, 9.12], [-3.41, -4.59, 9.73], [0.0, -8.49, 9.99], [-0.0, -13.6, 11.85], [1.7, -10.71, 12.07], [0.0, -8.76, 12.67], [-3.41, -5.96, 13.77], [-0.0, -10.81, 14.37], [1.71, -7.91, 14.59], [-3.45, -6.22, 16.48], [0.01, -10.17, 16.71], [1.69, -8.19, 17.28], [-0.03, -12.22, 18.53], [1.71, -10.25, 19.14], [0.02, -7.24, 19.18], [-1.21, -3.03, 31.19], [-2.06, -4.16, 29.18], [-1.21, -3.03, 27.17], [-2.06, -4.16, 25.16], [-1.21, -3.03, 23.15], [-2.06, -4.16, 21.13], [3.05, -7.56, 31.19], [2.2, -8.7, 29.18], [3.05, -7.56, 27.17], [2.2, -8.7, 25.16], [3.05, -7.56, 23.15], [2.2, -8.7, 21.13], [2.2, -5.3, 31.19], [1.35, -6.43, 29.18], [2.2, -5.3, 27.17], [1.35, -6.43, 25.16], [2.2, -5.3, 23.15], [1.35, -6.43, 21.13], [1.35, -3.03, 31.19], [0.5, -4.16, 29.18], [1.35, -3.03, 27.17], [0.5, -4.16, 25.16], [1.35, -3.03, 23.15], [0.5, -4.16, 21.13], [0.5, -0.76, 31.19], [-0.35, -1.9, 29.18], [0.5, -0.76, 27.17], [-0.35, -1.9, 25.16], [0.5, -0.76, 23.15], [-0.35, -1.9, 21.13], [-0.35, -12.1, 31.19], [3.9, -6.43, 29.18], [-0.35, -12.1, 27.17], [3.9, -6.43, 25.16], [-0.35, -12.1, 23.15], [3.9, -6.43, 21.13], [-1.21, -9.83, 31.19], [3.05, -4.16, 29.18], [-1.21, -9.83, 27.17], [3.05, -4.16, 25.16], [-1.21, -9.83, 23.15], [3.05, -4.16, 21.13], [-2.06, -7.56, 31.19], [-2.91, -8.7, 29.18], [-2.06, -7.56, 27.17], [-2.91, -8.7, 25.16], [-2.06, -7.56, 23.15], [-2.91, -8.7, 21.13], [-2.91, -5.3, 31.19], [-3.76, -6.43, 29.18], [-2.91, -5.3, 27.17], [-3.76, -6.43, 25.16], [-2.91, -5.3, 23.15], [-3.76, -6.43, 21.13], [1.35, -9.83, 31.19], [0.5, -10.96, 29.18], [1.35, -9.83, 27.17], [0.5, -10.96, 25.16], [1.35, -9.83, 23.15], [0.5, -10.96, 21.13], [0.5, -7.56, 31.19], [-0.35, -8.7, 29.18], [0.5, -7.56, 27.17], [-0.35, -8.7, 25.16], [0.5, -7.56, 23.15], [-0.35, -8.7, 21.13], [-0.35, -5.3, 31.19], [-1.21, -6.43, 29.18], [-0.35, -5.3, 27.17], [-1.21, -6.43, 25.16], [-0.35, -5.3, 23.15], [-1.21, -6.43, 21.13]], "relaxed_positions_A": [[3.41, -7.47, 7.21], [-1.7, -4.42, 7.41], [-0.0, -2.54, 8.09], [-1.7, -6.53, 9.12], [-0.0, -4.59, 9.73], [3.41, -8.49, 9.99], [-1.7, -6.8, 11.85], [0.0, -3.91, 12.07], [3.41, -8.76, 12.67], [0.0, -5.96, 13.77], [-1.7, -4.01, 14.37], [-0.0, -1.11, 14.58], [0.02, -6.22, 16.49], [-1.72, -3.35, 16.71], [-0.02, -1.4, 17.25], [-1.73, -5.41, 18.41], [-0.05, -3.45, 19.06], [3.41, -7.4, 19.19], [-3.41, -7.47, 7.21], [1.7, -4.42, 7.41], [-1.71, -9.34, 8.09], [1.7, -6.53, 9.12], [3.4, -4.59, 9.73], [-3.41, -8.49, 9.99], [1.7, -6.8, 11.85], [-1.7, -10.71, 12.07], [-3.41, -8.76, 12.67], [3.41, -5.96, 13.77], [1.7, -4.01, 14.37], [-1.7, -7.91, 14.59], [3.4, -6.23, 16.49], [1.72, -3.34, 16.73], [-1.68, -8.2, 17.28], [1.75, -5.36, 18.46], [-1.63, -10.18, 19.14], [-3.41, -7.4, 19.13], [0.0, -7.47, 7.21], [0.0, -11.23, 7.41], [1.7, -9.34, 8.09], [-0.0, -13.33, 9.12], [-3.41, -4.59, 9.73], [0.0, -8.49, 9.99], [0.0, -13.6, 11.85], [1.7, -10.71, 12.07], [0.0, -8.76, 12.67], [-3.41, -5.96, 13.77], [0.0, -10.81, 14.37], [1.7, -7.9, 14.6], [-3.41, -6.24, 16.48], [0.02, -10.16, 16.73], [1.7, -8.19, 17.3], [-0.0, -12.22, 18.46], [1.7, -10.29, 19.14], [0.03, -7.28, 19.21], [-1.21, -3.02, 31.26], [-2.06, -4.16, 29.25], [-1.21, -3.02, 27.24], [-2.06, -4.15, 25.21], [-1.21, -3.02, 23.17], [-2.01, -4.14, 21.1], [3.05, -7.56, 31.26], [2.2, -8.69, 29.25], [3.05, -7.56, 27.24], [2.2, -8.7, 25.2], [3.05, -7.56, 23.17], [2.18, -8.7, 21.1], [2.2, -5.29, 31.26], [1.35, -6.42, 29.25], [2.2, -5.29, 27.24], [1.35, -6.43, 25.22], [2.19, -5.3, 23.22], [1.35, -6.42, 21.18], [1.35, -3.02, 31.26], [0.5, -4.16, 29.25], [1.35, -3.02, 27.24], [0.5, -4.16, 25.22], [1.35, -3.02, 23.22], [0.5, -4.18, 21.21], [0.5, -0.76, 31.26], [-0.35, -1.89, 29.25], [0.5, -0.76, 27.24], [-0.36, -1.89, 25.21], [0.48, -0.75, 23.18], [-0.35, -1.88, 21.1], [-0.35, -12.09, 31.26], [3.9, -6.42, 29.25], [-0.35, -12.09, 27.24], [3.9, -6.43, 25.21], [-0.35, -12.08, 23.2], [3.93, -6.36, 21.22], [-1.21, -9.82, 31.26], [3.05, -4.16, 29.25], [-1.21, -9.82, 27.24], [3.05, -4.15, 25.23], [-1.21, -9.82, 23.21], [2.98, -4.2, 21.24], [-2.06, -7.56, 31.26], [-2.91, -8.69, 29.25], [-2.06, -7.56, 27.24], [-2.91, -8.69, 25.22], [-2.07, -7.55, 23.21], [-2.91, -8.7, 21.21], [-2.91, -5.29, 31.26], [-3.76, -6.42, 29.25], [-2.91, -5.29, 27.24], [-3.76, -6.42, 25.21], [-2.9, -5.27, 23.18], [-3.73, -6.34, 21.19], [1.35, -9.82, 31.26], [0.5, -10.96, 29.25], [1.35, -9.82, 27.24], [0.51, -10.95, 25.2], [1.35, -9.82, 23.15], [0.43, -10.95, 21.13], [0.5, -7.56, 31.26], [-0.35, -8.69, 29.25], [0.5, -7.56, 27.24], [-0.35, -8.68, 25.22], [0.5, -7.56, 23.19], [-0.4, -8.7, 21.2], [-0.35, -5.29, 31.26], [-1.21, -6.42, 29.25], [-0.35, -5.29, 27.24], [-1.21, -6.42, 25.22], [-0.36, -5.29, 23.21], [-1.21, -6.41, 21.18]], "largest_force_eV_per_A": 0.064}, "notes_on_the_results": {"warnings": ["TaAs₂ has few states at its Fermi level, which its faces, strain or doping can therefore move, and it's calculated without spin–orbit coupling."]}, "run_times": ["structure search with the learned potential PET-MAD and D3 (126 atoms): 116 s on 16 vCPUs (Intel Xeon).", "r²SCAN+rVV10 relaxation of a slab in our DFT code, 3 runs (54 to 126 atoms): 44 to 2,285 s each on 16 vCPUs (AMD EPYC, Intel Xeon).", "r²SCAN+rVV10 single point of a slab in our DFT code, 2 runs (72 to 126 atoms): 81 to 1,161 s each on 60 vCPUs (AMD EPYC, Intel Xeon).", "r²SCAN+rVV10 single point of a slab in our DFT code (54 atoms): 91 s on 16 vCPUs (AMD EPYC).", "r²SCAN+rVV10 single point of a slab in our DFT code, with no result as it stopped with an error, 2 runs: 56 to 61 s each on 16 vCPUs (AMD EPYC)."]}